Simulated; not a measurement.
{"formula": "BaTiGe2O7", "space_group": "C2", "property": "Seebeck coefficient against doping and temperature", "of": {"carriers": "electrons"}, "method": {"name": "Boltzmann equation at a constant relaxation time, on HSE06's bands with spin–orbit coupling, as our own script fitted them to its levels and r²SCAN's", "program": "The DFT code and BoltzTraP2 26.3.1", "known_error": "In our only tests with gaps over 1 eV in r²SCAN, on three oxides and TiCoSb, whose gaps reach 2.2 eV, it fell short of all 14 measured coefficients, typically by a third."}, "notes": ["BoltzTraP2 interpolated the bands from 180 k-points that symmetry leaves distinct, and misses further points near the edges by about 1 meV.", "Each mass is that of one parabolic band with as many electrons and the same conductivity or Seebeck coefficient.", "The values without an axis are for grains of all orientations side by side. In so low a symmetry the axes are the conductivity's principal ones, which are found anew at each doping and temperature.", "While one sign of carrier conducts, the coefficient depends on how the relaxation time changes with energy, and not on its length. The second set of values has scattering in proportion to the density of states, which in doped crystals missed measurements by more, nearly always falling short, and sometimes had the wrong sign.", "Doping only moves the Fermi level in the static crystal's bands, which is crude at 10²¹ per cm³. Phonon drag and polarons are left out, and whether the crystal can be so doped or so heated isn't calculated.", "The remaining notes are on the crystal's structure and ground state.", "In a wide-gap oxide of Ti, V, Nb, Ta, Mo or W, the gap in r²SCAN is typically 0 to 15% below the measured edge of absorption, by our tests."], "caution": "Some of these results are doubtful; see the notes after them.", "structure": {"cell": {"a": 7.192, "b": 8.562, "c": 4.822, "beta": 97.46}, "sites": [["Ba", "2a", 0, 0, 0], ["Ti", "2a", 0, 0.5739, 0], ["Ge", "4c", 0.2195, 0.2576, 0.4371], ["O", "2b", 0, 0.1707, 0.5], ["O", "4c", 0.1369, 0.7589, 0.2498], ["O", "4c", 0.1584, 0.4238, 0.228], ["O", "4c", 0.189, 0.614, 0.7707]], "relaxed_in": "r²SCAN", "starting_structure": "a guess, made by putting other elements into a known structure and scaling its cell"}, "values": {"net_doping_per_cm3": [1e+18, 1e+19, 1e+20, 1e+21], "seebeck_coefficient_microvolt_per_K": {"300 K": [-760, -561, -363, -168], "600 K": [-797, -599, -400, -198], "900 K": [-812, -614, -415, -212]}, "seebeck_coefficient_with_scattering_by_density_of_states_microvolt_per_K": {"300 K": [-704, -505, -308, -120], "600 K": [-769, -570, -372, -172], "900 K": [-794, -595, -397, -195]}, "seebeck_coefficient_by_axis_microvolt_per_K": {"best conducting": {"300 K": [-770, -572, -374, -178], "600 K": [-803, -605, -406, -204], "900 K": [-814, -616, -417, -214]}, "second": {"300 K": [-742, -544, -346, -147], "600 K": [-782, -584, -385, -183], "900 K": [-803, -604, -406, -204]}, "third": {"300 K": [-734, -536, -338, -142], "600 K": [-785, -587, -388, -187], "900 K": [-816, -618, -419, -220]}}, "conductivity_over_relaxation_time_1e18_per_ohm_m_s": {"300 K": [0.0049, 0.049, 0.48, 4.2], "600 K": [0.0026, 0.026, 0.26, 2.3], "900 K": [0.0017, 0.017, 0.17, 1.6]}, "conductivity_over_relaxation_time_by_axis_1e18_per_ohm_m_s": {"best conducting": {"300 K": [0.0097, 0.096, 0.95, 8.6], "600 K": [0.0055, 0.055, 0.54, 5.0], "900 K": [0.0037, 0.037, 0.36, 3.4]}, "second": {"300 K": [0.0037, 0.036, 0.36, 3.0], "600 K": [0.0017, 0.017, 0.17, 1.5], "900 K": [0.0011, 0.011, 0.1, 0.94]}, "third": {"300 K": [0.0014, 0.014, 0.13, 1.1], "600 K": [0.00062, 0.0062, 0.061, 0.53], "900 K": [0.0004, 0.004, 0.039, 0.36]}}, "fermi_level_above_the_conduction_band_bottom_eV": {"300 K": [-0.17, -0.12, -0.05, 0.01], "600 K": [-0.41, -0.29, -0.17, -0.04], "900 K": [-0.65, -0.47, -0.29, -0.11]}, "conductivity_mass_in_electron_masses": {"300 K": [5.8, 5.8, 5.8, 6.7], "600 K": [11, 11, 11, 12], "900 K": [16, 16, 17, 18]}, "seebeck_mass_in_electron_masses": {"300 K": [7.9, 7.9, 7.8, 7.2], "600 K": [5.3, 5.3, 5.2, 4.7], "900 K": [3.9, 3.9, 3.9, 3.6]}, "highest_power_factor_over_relaxation_time_1e10_W_per_m_K2_s": {"300 K": 12, "600 K": 9.1, "900 K": 7.0}, "doping_at_that_power_factor_per_cm3": {"300 K": 8e+20, "600 K": 1e+21, "900 K": 1e+21}, "seebeck_coefficient_at_that_power_factor_microvolt_per_K": {"300 K": -190, "600 K": -201, "900 K": -212}, "gap_of_these_bands_eV": 4.54}, "ground_state": {"method": "r²SCAN", "program": "dft", "energy_above_hull_meV_per_atom": 111, "magnetic_order": "none"}, "notes_on_the_results": {"notes": ["The electrons are so heavy that they may hop rather than move in bands, which the calculation assumes.", "The bands are r²SCAN's, corrected by a fit to HSE06's own levels at 57 k-points. Near the edges the fit misses a point that is left out of it by about 3 meV, on average.", "The bands have a gap of 4.54 eV, against a gap of 3.24 eV in r²SCAN with spin–orbit coupling.", "Within 0.3 eV of their bottom, the conduction bands have minima at the zone-boundary point k = (0, 1, 0) (one valley), at Γ (one valley), at the zone-boundary point k = (0.5, 0.5, −0.5) (one valley, in one spin–orbit branch, 0.01 eV higher) and at the zone-boundary point k = (0.5, 0.5, −0.5) (2 valleys, in one spin–orbit branch, 0.01 eV higher). Here k is in the reciprocal axes of the conventional cell. Valleys with a barrier of under 15 meV between them count as one. Where the coupling parts the spins, a valley that is named for a point may lie beside it.", "The highest power factor is sought among the dopings of 10¹⁷ to 10²¹ per cm³ that give the coefficient the carriers' own sign, and leave the Fermi level within 0.5 eV of the gap. At 900 K it is still rising at one of those limits."]}, "run_times": {"this_property": ["r²SCAN+SOC single point with band energies, 4 runs (11 atoms, 64 k-points): from 12 s (bands at 11 k-points) to 33 s (bands at 129 k-points) on 16 vCPUs (Intel Xeon), summing to 97 s.", "Gaussian-process model of a hybrid's correction to the bands, 3 runs: 2 to 6 s each on 4 vCPUs (Intel Xeon), summing to 11 s.", "HSE06+SOC single point with band energies, 2 runs (11 atoms, 24 k-points, light settings): 2.0 min (bands at 20 k-points) and 2.1 min (bands at 26 k-points) on 16 vCPUs (Intel Xeon).", "BoltzTraP2, band interpolation and Boltzmann transport (11 atoms, 24 bands, 180 irreducible k-points): 11 s on 4 vCPUs (Intel Xeon).", "BoltzTraP2, band interpolation and search for valleys (11 atoms, 24 bands, 180 irreducible k-points): 4 s on 4 vCPUs (Intel Xeon).", "Together these used 93 vCPU-minutes."]}}